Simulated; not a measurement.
{"formula": "LiHg3", "space_group": "P6_3/mmc", "property": "surface energy and work function", "of": {"face": "(1 0 -1 0)", "termination": "2 Hg, with LiHg at 0.93 Å beneath it as cut"}, "method": {"name": "r²SCAN on a slab", "program": "dft", "known_error": "In our r²SCAN tests, work functions were 0.2 eV too low on average and up to 0.7 (37 faces of 16 crystals), and five elements' mean surface energies within 21% of measurement; compounds' are untested."}, "notes": ["The surface stress is rough: in our test on one face of a metal, it went from 0.8 to 1.9 N/m with the mesh and the thickness.", "The cut breaks 25.9 Hg–Hg (3.07 to 3.30 Å) and 12.9 Li–Hg (3.21 Å) bonds per nm², for the two new faces together.", "The slab is bare and stoichiometric. A learned potential (PET-OMat) chose its cut and starting positions, from which r²SCAN relaxed it, with its middle held. A reconstruction may have been missed, and no other thickness was tried.", "The values leave out spin–orbit coupling."], "caution": "The crystal's structure or ground state is in some doubt; see the notes after the results.", "structure": {"cell": {"a": 6.415, "c": 4.824}, "sites": [["Li", "2c", "1/3", "2/3", 0.25], ["Hg", "6h", 0.8285, 0.657, 0.25]], "relaxed_in": "r²SCAN", "starting_structure": "a calculated one from the Materials Project", "slab": {"atoms": 24, "thickness_A": 16.7, "surface_cell": {"a": 4.82, "b": 6.41, "gamma": 90.0}}}, "values": {"surface_energy_J_per_m2": 0.41, "work_function_eV": 4.05, "tensile_surface_stress_averaged_over_directions_N_per_m": 0.2, "outer_atoms_move_out_from_slab_middle_A": {"Hg": -0.07}}, "ground_state": {"method": "r²SCAN", "program": "dft", "energy_above_hull_meV_per_atom": 7, "magnetic_order": "none"}, "notes_on_the_results": {"notes": ["Another cut of this face gives 0.34 J/m².", "The remaining notes are on the crystal's structure and ground state.", "Learned potentials relaxed some other structures of this formula and put them higher, and DFT didn't calculate them, so one may still be lower."]}, "run_times": {"this_property": ["The learned potential PET-OMat, first guess at the structure, which DFT may not use (8 atoms): 17 s on 4 vCPUs (Intel Xeon).", "The learned potential PET-OMat, screening and relaxations of candidate slabs, 3 runs (at most 112 atoms): from 38 s (1 face) to 4.0 min (12 faces) on 16 vCPUs, summing to 5.3 min.", "r²SCAN relaxation in a fixed cell (24 atoms, 48 k-points, cell with vacuum, 5 steps): 30 s on 16 vCPUs (AMD EPYC).", "r²SCAN relaxation in a fixed cell (24 atoms, 48 k-points, cell with vacuum, 6 steps): 4 s on one H100 GPU.", "r²SCAN single point (24 atoms, 108 k-points, cell with vacuum): 22 s on 16 vCPUs (AMD EPYC).", "r²SCAN single point, 2 runs (8 atoms): 20 s (1,134 k-points) and 67 s (1,296 k-points) on 4 vCPUs (AMD EPYC).", "r²SCAN single point (24 atoms, 108 k-points, cell with vacuum): 4 s on one H100 GPU.", "r²SCAN relaxation in a fixed cell, 3 runs (24 atoms, 36 k-points, cell with vacuum): from 12 s to 53 s (both of those: 5 steps) on 16 vCPUs, summing to 1.7 min.", "r²SCAN single point, 3 runs (24 atoms, 81 k-points, cell with vacuum): 15 to 54 s each on 16 vCPUs (Intel Xeon), summing to 1.9 min.", "r²SCAN single point (8 atoms, 1,458 k-points): 45 s on 4 vCPUs (Intel Xeon).", "Together these used 2.8 vCPU-hours and 8 s of an H100.", "These runs were for 5 cuts of its faces together."]}}